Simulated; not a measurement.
{"property": "XPS core-level shifts at a defect", "host": "cubic BN", "formula": "BN", "space_group": "F-43m", "defect": "O on a site of N", "symbol": "O_N(-1)", "charge": -1, "series": ["Core-level shifts of O in cubic BN", "Core-level shifts of the host's atoms around a guest on a site of N in cubic BN"], "method": "Every value is calculated by DFT, and not measured, in the plane-wave PAW program VASP 6.6.1. The cell has 216 sites, on a lattice from r²SCAN in our DFT code, with one mean-value k-point, a cutoff of 410 eV and the PAW files B_GW, N and O. The start is the lowest state of this charge in an earlier search of many sites, shapes and spins, in r²SCAN and HSE06. Its relaxation is in the meta-GGA r²SCAN, as a closed shell. That state's bonds, charges and core levels are used to choose at most three atoms, within 5.5 Å of the defect. On that structure, r²SCAN, the screened hybrid HSE06 and the GGA PBEsol give each one's binding energy as the difference of two total energies (ΔSCF), without and with a whole core hole. Its electron leaves the cell, the valence electrons relax, and the atoms and the other core electrons are held. The hole has no spin, and there is no spin–orbit coupling. Such an energy holds a constant of the PAW file, so only its shift is given, from a reference in the same supercell. Our own code aligns each cell with the perfect one by its far atoms' core levels, and takes out the potential of a charged defect's images, as Kumagai and Oba's point charges (Phys. Rev. B 89, 195205) in the crystal's calculated static permittivity. Bader charges are from critic2, with the smooth valence density summed in the whole density's basins, so they can differ from all-electron ones. The warm-ups start from neutral atoms' density, which in a charged cell draws a harmless warning from VASP's mixer (BRMIX).", "definitions": "A positive shift is to a higher binding energy. It's that between two peaks of one sample, with one Fermi level, in the limit of few defects. A defect that moves the Fermi level also moves all the peaks together, which isn't counted. A charged defect's own potential is counted, with no screening by free carriers or by a nearby defect of the other sign. The initial-state part is from the Kohn–Sham core level in the ground state, and the screening part is the rest, which is negative where the electrons screen the hole better than at the reference. The final state is the one that an SCF with a closed shell reached, and there are no satellites, widths or intensities. Few atoms lie beside a dilute defect, so a shift doesn't show that its peak could be seen. A small v is a vacancy.", "lab_check": "This method missed its lab check, whose mark was a mean miss of 25%. On 36 shifts of a host's atom with one or two known bonds changed, r²SCAN's mean miss was 0.63 eV, or 56% of the measured shifts' mean size (59% in HSE06 and 52% in PBEsol). Of the 34 that were measured at 0.3 eV or more, it gave 33 the right sign and 1 almost no shift, but it gave the smaller shift of Si–H in silicon the wrong sign. All are lines of O, C, Si, Ge or As, so no metal's line was checked, and none was measured at a lone defect in a bulk crystal. They are of the same bond at a surface, at an interface or in a film, where its strain, screening and charge differ. Our shift was too large in 13 of the 14 where our defect was charged (mostly O–H), and too small in 15 of the 22 where it was neutral. On 6 shifts between two forms of a guest, mostly in heavily doped or implanted samples, r²SCAN's mean miss was 2.55 eV (89%), with every sign right. Most of that miss is from two shifts in SiO₂ between forms of opposite charge, which it made about 2.5 times too large.", "known_error": "In our tests in r²SCAN, a cell about twice as large moved 35 shifts at 16 charged defects by a mean 0.02 eV (1.5% of their mean size) and at most 0.08, and 12 shifts at 6 neutral ones by a mean 0.04 eV (6%) and at most 0.15, at a deep defect in silicon. A cutoff of 600 eV with harder PAW files for the light elements moved 20 shifts by a mean 0.01 eV (0.7%). Like atoms' core levels in the perfect cells differ by up to 0.04 eV, and mostly by under 0.01, so a shift of under 0.1 eV means little. Searching 61 defects again, with three times the random moves, found a lower state at 7 of their 183 stable charges (4%).", "notes": ["In our test on one pair of gas molecules, the frozen core of this PAW file for B made the B 1s shift 7% larger than all-electron ΔSCF's in PySCF."], "lines": [{"line": "O 1s", "atom": "O1", "which": "the defect's own O", "neighbours_in_r²SCAN": "3 B at 1.53 to 1.54 Å", "against": "the line of O_N(+1) in the same crystal", "shift_eV": {"r²SCAN": -2.09, "HSE06": -2.13, "PBEsol": -2.12}, "agreement_between_methods": "The three methods agree on the sign. They span 0.04 eV, or 2% of their mean size.", "parts_in_r²SCAN_eV": {"initial_state": -2.51, "screening": 0.42}, "alignment_and_images_included_in_r²SCAN_eV": -0.96, "reference_sites_in_r²SCAN": [{"neighbours": "4 B at 1.65 Å", "Bader_charge_e": -1.56}]}, {"line": "B 1s", "atom": "B5", "which": "the B whose bonds the defect changes most, or one of several such, which is on or near a site of its own, 2.3 Å from the nearest part of the defect", "neighbours_in_r²SCAN": "3 N at 1.53 Å and 1 B at 1.64 Å", "against": "the line of B in the perfect crystal", "shift_eV": {"r²SCAN": -2.97, "HSE06": -3.06, "PBEsol": -2.77}, "agreement_between_methods": "The three methods agree on the sign. They span 0.29 eV, or 10% of their mean size.", "parts_in_r²SCAN_eV": {"initial_state": -2.36, "screening": -0.61}, "alignment_and_images_included_in_r²SCAN_eV": -0.42, "reference_sites_in_r²SCAN": [{"neighbours": "4 N at 1.56 Å", "Bader_charge_e": 2.19}]}, {"line": "N 1s", "atom": "N20", "which": "the N whose bonds the defect changes most, or one of several such, which is on or near a site of its own, 5.4 Å from the nearest part of the defect", "neighbours_in_r²SCAN": "3 B at 1.48 to 1.49 Å", "against": "the line of N in the perfect crystal", "shift_eV": {"r²SCAN": -2.57, "HSE06": -2.65, "PBEsol": -2.53}, "agreement_between_methods": "The three methods agree on the sign. They span 0.12 eV, or 5% of their mean size.", "parts_in_r²SCAN_eV": {"initial_state": -2.58, "screening": 0.01}, "alignment_and_images_included_in_r²SCAN_eV": -0.35, "reference_sites_in_r²SCAN": [{"neighbours": "4 B at 1.56 Å", "Bader_charge_e": -2.19}]}], "structure_in_r²SCAN": {"shape": "One O lies on a 4-fold site of N, with 3 B at 1.53 to 1.54 Å. Of the host's other atoms, these have drawn together: B–B from 2.55 to 1.64 Å. Of the host's other atoms, these have drawn apart: N–B from 1.56 to 2.21 Å.", "largest_force_eV_per_Å": 0.03, "triplet_above_the_closed_shell_at_this_structure_and_k_point_eV": 2.78, "nearest_and_most_shifted_atoms": {"columns": "atom, x, y and z (Å from the defect's middle), and initial-state shift (eV; B 1s, N 1s and O 1s) from its own site in the perfect crystal, or for one of the defect's own atoms from its reference", "rows": ["O1 0.000 0.000 0.000 -2.51", "B2 1.000 0.820 -0.820 +0.31", "B3 -0.825 0.820 1.007 +0.29", "B4 -0.825 -1.006 -0.819 +0.29", "B5 1.345 -1.359 1.359 -2.36", "N6 0.103 1.709 -1.709 -0.26", "N7 -1.713 -0.105 -1.710 -0.26", "N8 -1.713 1.710 0.106 -0.26", "N9 1.896 1.685 0.105 -0.21", "N10 1.896 -0.105 -1.685 -0.21", "N11 0.104 -1.898 -1.683 -0.23", "N12 0.104 1.683 1.898 -0.24", "N13 -1.699 -0.098 1.899 -0.32", "N14 -1.699 -1.898 0.099 -0.32", "N15 0.023 -1.903 1.903 -1.02", "N16 1.952 -1.945 0.080 -0.66", "B17 1.304 -2.519 2.519 -2.06", "N18 1.957 -1.885 3.760 -0.82", "N19 1.957 -3.760 1.885 -0.82", "N20 0.040 -3.797 3.797 -2.58", "B21 -0.778 -2.857 4.608 -0.92", "B22 -0.778 -4.608 2.857 -0.92"]}, "references": {"O_N(+1)": "One O lies on a 4-fold site of N, with 4 B at 1.65 Å."}, "primitive_cell_Å": ["1.8049 -1.8049 0.0000", "-1.8049 0.0000 -1.8049", "1.8049 1.8049 0.0000"], "supercell_matrix": [[-3, 0, 3], [-3, 0, -3], [-3, -6, -3]], "nearest_image_Å": 10.8}, "run_times": ["r²SCAN relaxation in VASP, with core levels and a triplet's single point, 2 runs (216 atoms): 316 to 446 s each on 16 vCPUs (AMD EPYC, Intel Xeon).", "r²SCAN relaxation of the perfect cell in VASP, with core levels (216 atoms): 154 s on 16 vCPUs (AMD EPYC).", "r²SCAN single point in VASP, and its Bader charges in critic2, 3 runs (216 atoms): 137 to 168 s each on 16 vCPUs (AMD EPYC, Intel Xeon).", "r²SCAN single points without a core hole and with each, in VASP, from a semilocal warm-up, 4 runs (216 atoms): 161 to 705 s each on 16 vCPUs (AMD EPYC).", "HSE06 single point without a core hole, in VASP, from a semilocal warm-up, 3 runs (216 atoms): 468 to 582 s each on 16 vCPUs (AMD EPYC, Intel Xeon).", "HSE06 single point with a core hole, in VASP, from a semilocal warm-up, 6 runs (216 atoms): 255 to 525 s each on 16 vCPUs (AMD EPYC, Intel Xeon).", "PBEsol single points without a core hole and with each, in VASP, from a semilocal warm-up, 4 runs (216 atoms): 101 to 259 s each on 16 vCPUs (AMD EPYC, Intel Xeon).", "PBEsol single point without a core hole, in VASP, from a semilocal warm-up (216 atoms): 150 s on 16 vCPUs (AMD EPYC)."]}